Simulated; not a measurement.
{"formula": "Mg3WN3", "space_group": "Cmcm", "property": "Seebeck coefficient against doping and temperature", "of": {"carriers": "holes"}, "method": {"name": "Boltzmann equation at a constant relaxation time, on r²SCAN's bands with spin–orbit coupling", "program": "The DFT code and BoltzTraP2 26.3.1", "known_error": "In our tests on six undoped semimetals at 300 K, it had the wrong sign in four, and missed the measured coefficients by 9 to 177 μV/K. In later tests with the DFT code on ScAs and WSi₂, whose bands overlap by over 1 eV, it had the right signs, and missed their small coefficients by up to 7 μV/K. Our only test on a doped crystal whose bands overlap by over 0.1 eV in r²SCAN was Cu₃SbSe₄, which is really a semiconductor, and there it missed measured coefficients by up to 340 μV/K."}, "notes": ["BoltzTraP2 interpolated the bands from 658 k-points that symmetry leaves distinct, and misses further points near the edges by about 9 meV.", "Each mass is that of one parabolic band with as many holes and the same conductivity or Seebeck coefficient. Those are of the holes alone, and count the undoped crystal's own among them. The Seebeck mass is null where no such band was found.", "While one sign of carrier conducts, the coefficient depends on how the relaxation time changes with energy, and not on its length. The second set of values has scattering in proportion to the density of states, which in doped crystals missed measurements by more, nearly always falling short, and sometimes had the wrong sign. Among undoped semimetals it had the measured sign in CoSi, NbP, NbAs, TaAs and ScAs, but on r²SCAN's bands not in Fe₂VAl.", "Doping only moves the Fermi level in the static crystal's bands, which is crude at 10²¹ per cm³. Phonon drag and polarons are left out, and whether the crystal can be so doped or so heated isn't calculated."], "caution": "Some of these results are doubtful; see the notes after them.", "values": {"net_doping_per_cm3": [1e+18, 1e+19, 1e+20, 1e+21], "seebeck_coefficient_microvolt_per_K": {"300 K": [2, 2, 0, -11], "600 K": [-3, -3, -2, -14], "900 K": [-5, -5, -4, -14]}, "seebeck_coefficient_with_scattering_by_density_of_states_microvolt_per_K": {"300 K": [-2, -2, -4, -23], "600 K": [-7, -7, -6, -34], "900 K": [-10, -10, -10, -39]}, "seebeck_coefficient_by_axis_microvolt_per_K": {"a": {"300 K": [20, 20, 16, -4], "600 K": [28, 27, 21, 1], "900 K": [27, 27, 23, 17]}, "b": {"300 K": [6, 6, 2, -15], "600 K": [6, 6, 1, 70], "900 K": [8, 8, 9, 154]}, "c": {"300 K": [2, 2, 0, -11], "600 K": [-3, -3, -2, -15], "900 K": [-6, -6, -5, -18]}}, "conductivity_over_relaxation_time_1e18_per_ohm_m_s": {"300 K": [110, 110, 110, 110], "600 K": [110, 110, 110, 110], "900 K": [110, 110, 110, 100]}, "conductivity_over_relaxation_time_by_axis_1e18_per_ohm_m_s": {"a": {"300 K": [4.9, 4.9, 5.3, 4.1], "600 K": [4.7, 4.7, 5.0, 4.5], "900 K": [4.5, 4.6, 4.7, 4.9]}, "b": {"300 K": [5.8, 5.8, 5.9, 3.1], "600 K": [5.5, 5.5, 5.6, 4.2], "900 K": [5.4, 5.4, 5.4, 6.7]}, "c": {"300 K": [310, 310, 320, 310], "600 K": [320, 320, 320, 310], "900 K": [320, 320, 320, 300]}}, "undoped_seebeck_coefficient_microvolt_per_K": {"300 K": 2, "600 K": -3, "900 K": -5}, "undoped_seebeck_coefficient_with_scattering_by_density_of_states_microvolt_per_K": {"300 K": -2, "600 K": -7, "900 K": -10}, "undoped_seebeck_coefficient_by_axis_microvolt_per_K": {"a": {"300 K": 20, "600 K": 28, "900 K": 27}, "b": {"300 K": 6, "600 K": 6, "900 K": 8}, "c": {"300 K": 2, "600 K": -3, "900 K": -6}}, "undoped_conductivity_over_relaxation_time_1e18_per_ohm_m_s": {"300 K": 110, "600 K": 110, "900 K": 110}, "undoped_conductivity_over_relaxation_time_by_axis_1e18_per_ohm_m_s": {"a": {"300 K": 4.8, "600 K": 4.7, "900 K": 4.5}, "b": {"300 K": 5.8, "600 K": 5.5, "900 K": 5.4}, "c": {"300 K": 310, "600 K": 320, "900 K": 320}}, "undoped_carriers_of_each_sign_per_cm3": {"300 K": 1.4e+20, "600 K": 1.7e+20, "900 K": 2.2e+20}, "fermi_level_below_the_valence_band_top_eV": {"300 K": [0.18, 0.19, 0.22, 0.48], "600 K": [0.18, 0.19, 0.21, 0.47], "900 K": [0.18, 0.18, 0.21, 0.45]}, "conductivity_mass_in_electron_masses": {"300 K": [0.088, 0.088, 0.095, 0.27], "600 K": [0.1, 0.1, 0.11, 0.27], "900 K": [0.12, 0.12, 0.13, 0.29]}, "seebeck_mass_in_electron_masses": {"300 K": [0.54, 0.54, 0.56, null], "600 K": [0.51, 0.51, 0.51, null], "900 K": [0.47, 0.47, 0.46, null]}, "highest_power_factor_over_relaxation_time_1e10_W_per_m_K2_s": {"300 K": 0.43, "600 K": 0.022}, "doping_at_that_power_factor_per_cm3": {"300 K": 5e+20, "600 K": 4e+20}, "seebeck_coefficient_at_that_power_factor_microvolt_per_K": {"300 K": 6, "600 K": 1}, "overlap_of_these_bands_eV": 0.33}, "structure": {"cell": {"a": 8.422, "b": 8.61, "c": 4.433}, "sites": [["Mg", "4c", 0, 0.1101, 0.25], ["Mg", "8g", 0.2496, 0.3731, 0.25], ["W", "4c", 0, 0.6295, 0.25], ["N", "4c", 0, 0.8576, 0.25], ["N", "8g", 0.2314, 0.6203, 0.25]], "relaxed_in": "r²SCAN", "starting_structure": "a guess, made by putting other elements into a known structure and scaling its cell"}, "ground_state": {"method": "r²SCAN", "program": "dft", "energy_above_hull_meV_per_atom": 189, "magnetic_order": "none"}, "notes_on_the_results": {"notes": ["The undoped crystal's own electrons and holes change the coefficient by 10 μV/K or more up to 10²⁰ per cm³ at 300 K, up to 10²⁰ at 600 K and up to 10²¹ at 900 K, and the second set's often at heavier doping and lower temperature too. Those values, of which some even have their sign reversed, hang on the overlap, and on giving electrons and holes the same relaxation time. r²SCAN can close a real gap.", "The bands have an overlap of 0.33 eV, against an overlap of 0.36 eV without spin–orbit coupling. A narrow gap or an overlap can change much with the method, and these results with it.", "Within 0.3 eV of their top, the valence bands have maxima at the zone-boundary point k = (0, 1, 0.5) (one valley). Here k is in the reciprocal axes of the conventional cell. Valleys with a barrier of under 15 meV between them count as one.", "If the real crystal has a gap, even HSE06 may leave it too narrow or closed, since the structure was relaxed without one, which can move the bonds that set it.", "The undoped values hang on the overlap, and the coefficient above all on the assumption that electrons and holes have the same relaxation time. At 300 K the two sets disagree even in its sign, so the bands alone don't settle it.", "The values without an axis are for grains of all orientations side by side. It can conduct under 5% as well along a and along b as it does at best, so the coefficient there is of little use, and a few carriers of the other sign can set it.", "The highest power factor is sought among the dopings of 10¹⁷ to 10²¹ per cm³ that give the coefficient the carriers' own sign, and leave the Fermi level within 0.5 eV of the overlap. At 900 K there is no such doping. At 300 and 600 K its coefficient is under 100 μV/K in size, so the carriers' own conduction of heat would leave a poor thermoelectric.", "The remaining notes are on the crystal's structure and ground state.", "The crystal's relaxation moved far from the starting structure.", "The ground state's bands, in r²SCAN, touch or overlap only slightly, and that functional can close a real gap."]}, "run_times": {"this_property": ["r²SCAN+SOC single point with band energies, 4 runs (14 atoms, 300 k-points): from 20 s (bands at 47 k-points) to 41 s (bands at 253 k-points) on 16 vCPUs (AMD EPYC), summing to 2.2 min.", "BoltzTraP2, band interpolation and Boltzmann transport (14 atoms, 8 bands, 658 irreducible k-points): 20 s on 4 vCPUs (AMD EPYC).", "BoltzTraP2, band interpolation and search for valleys (14 atoms, 8 bands, 658 irreducible k-points): 19 s on 4 vCPUs (AMD EPYC).", "Together these used 38 vCPU-minutes."]}}